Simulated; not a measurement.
{"formula": "Ba2BSe4", "space_group": "P2_1/m", "property": "relaxed structure and formation energy", "method": {"name": "r²SCAN+rVV10", "program": "dft"}, "notes": ["A learned potential took the relaxation's first steps, and DFT finished it. No distortion of lower symmetry was looked for, except any that an order of spins or orbitals brings, so the crystal may be unstable against one.", "The hull is built from a list of measured and predicted phases of these elements, in the same method. Most of those were relaxed by a learned potential and then loosely by DFT, which in a few left the potential's cell as it was.", "The states at the Fermi level are averaged over about 0.1 eV.", "A label such as Ba1 counts that element's sites, in the structure's order.", "The formation energy is relative to bcc Ba, α-rhombohedral B and trigonal Se.", "Our list of phases has no other structure of this formula, so none was compared."], "values": {"formation_energy_eV_per_atom": -1.419, "energy_above_hull_meV_per_atom": 80, "cohesive_energy_eV_per_atom": 4.5, "band_gap_eV": 0.0, "states_at_fermi_level_per_eV_per_atom": 0.09, "unenhanced_sommerfeld_coefficient_mJ_per_K2_per_mol_of_atoms": 0.2, "density_g_per_cm3": 5.2, "volume_Å3_per_atom": 27.41, "magnetic_order": "none", "dimensions_of_bonding": 3, "is_polar": false, "nearest_neighbours_Å": {"B–Se": 2.05, "Ba–Se": 3.19}, "neighbours": {"Ba1": "8 Se at 3.23 to 3.74 Å", "Ba2": "9 Se at 3.19 to 3.63 Å", "B": "4 Se (1 at 2.05, 1 at 2.06 and 2 at 2.14 Å)", "Se1": "1 B at 2.05 Å and 5 Ba at 3.26 to 3.74 Å", "Se2": "1 B at 2.06 Å and 4 Ba (1 at 3.19, 2 at 3.23 and 1 at 3.37 Å)", "Se3": "1 B at 2.14 Å and 4 Ba at 3.28 to 3.37 Å"}, "shortest_distances_of_other_pairs_Å": {"Ba–B": 3.77}, "lowest_mixture_of_other_formulas": [{"formula": "Ba7B4Se13", "space_group": "C2/c", "share_of_atoms": 0.857, "formation_energy_eV_per_atom": -1.538, "structure_is_from": "the Materials Project"}, {"formula": "BaSe3", "space_group": "P-42_1m", "share_of_atoms": 0.143, "formation_energy_eV_per_atom": -1.266, "structure_is_from": "the Materials Project"}], "energy_above_that_mixture_meV_per_atom": 80}, "structure": {"cell": {"a": 6.895, "b": 6.226, "c": 9.369, "beta": 107.43}, "sites": [["Ba", "2e", 0.1853, 0.25, 0.414], ["Ba", "2e", 0.2931, 0.25, 0.9643], ["B", "2e", 0.7238, 0.25, 0.7919], ["Se", "2e", 0.8377, 0.25, 0.0209], ["Se", "2e", 0.9208, 0.25, 0.6642], ["Se", "4f", 0.5073, 0.5105, 0.2819]], "relaxed_in": "r²SCAN+rVV10", "before_relaxation": {"source": "a calculated one from the Alexandria database", "space_group": "P2_1/m", "cell": {"a": 7.185, "b": 6.169, "c": 9.783, "beta": 103.52}, "sites": [["Ba", "2e", 0.2187, 0.25, 0.4473], ["Ba", "2e", 0.2791, 0.25, 0.9598], ["B", "2e", 0.7269, 0.25, 0.7904], ["Se", "2e", 0.8278, 0.25, 0.0028], ["Se", "2e", 0.9255, 0.25, 0.666], ["Se", "4f", 0.4919, 0.5084, 0.2723]]}}, "notes_on_the_results": {"notes": ["Through its 8 Se, Ba1 shares faces with 2 Ba, edges with 6 Ba and 3 B, and corners with 7 Ba and 2 B. Through its 9 Se, Ba2 shares faces with 4 Ba and 1 B, edges with 4 Ba and 3 B, and corners with 9 Ba. Through its 4 Se, B shares a face with 1 Ba, edges with 6 Ba, and corners with 2 Ba.", "No moments survive from a start with parallel spins.", "Its electrons could fill whole bands, but these overlap the next by at least 1.95 eV."], "on_the_method": {"known_error": "On compounds with a large volume per atom in our tests, it missed measured formation enthalpies by 0.06 eV per atom and volumes by 1.7% on average. Its competing phases and elements may have used any of our builds. Put on one zero, their energies agreed within 0.13 meV per atom in nine of ten, but about one magnetic run in fifty ended in another state."}}, "run_times": {"relaxation_and_ground_state": ["The learned potential PET-MAD, first guess at the structure, which DFT may not use (14 atoms): 21 s on 4 vCPUs (AMD EPYC).", "r²SCAN+rVV10 single point (14 atoms, 24 k-points, spin-polarised): 18 s on 4 vCPUs (AMD EPYC).", "r²SCAN+rVV10 single point, 3 runs (14 atoms): from 8 s (80 k-points, light settings) to 17 s (240 k-points) on 16 vCPUs (AMD EPYC), summing to 35 s.", "r²SCAN+rVV10 relaxation, 3 runs (14 atoms): from 16 s (96 k-points, 5 steps) to 35 s (90 k-points, spin-polarised, 8 steps) on 16 vCPUs (AMD EPYC), summing to 83 s.", "r²SCAN+rVV10 single point with band energies (14 atoms, 120 k-points, bands at 191 k-points): 19 s on 16 vCPUs (AMD EPYC).", "Together these used 39 vCPU-minutes."]}}